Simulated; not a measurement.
{"formula": "MnCu4Sn", "space_group": "F-43m", "property": "surface energy and work function", "of": {"face": "(1 0 0)", "terminations": ["2 Cu, with Sn at 0.86 Å beneath it as cut", "Mn, with 2 Cu at 0.87 Å beneath it as cut"]}, "method": {"name": "r²SCAN on a slab", "program": "dft", "known_error": "In our r²SCAN tests on four faces of Fe and Ni, work functions were 0.25 to 1.0 eV too low, and Fe's mean surface energy matched measurement; other magnets' are untested."}, "notes": ["The slab was started in the crystal's magnetic order, and no other was tried at the face.", "The surface stress is rough: in our test on one face of a metal, it went from 0.8 to 1.9 N/m with the mesh and the thickness.", "The moments are sizes, for each element's outermost atoms, however deep those lie. Each is within a sphere whose radius is about 0.4 of its atom's shortest bond, so a change in that bond at the face changes the value by that alone.", "The cut breaks 25.0 Mn–Cu (2.87 Å), 16.7 Cu–Cu (2.46 Å), 16.7 Cu–Sn (2.87 to 2.88 Å) and 8.3 Mn–Sn (3.00 Å) bonds per nm², for the two new faces together.", "The slab's two sides differ, so its energy and stress are their means, and any pair of numbers is in the order of the terminations.", "The slab is bare and stoichiometric. A learned potential (PET-OMat) chose its cut and starting positions, from which r²SCAN relaxed it, with its middle held. A reconstruction may have been missed, and no other thickness was tried.", "The values leave out spin–orbit coupling.", "The remaining notes are on the crystal's structure and ground state.", "r²SCAN can give a metal moments that are too large, or that the real one lacks, and can choose the wrong order."], "structure": {"cell": {"a": 6.924}, "sites": [["Mn", "4a", 0, 0, 0], ["Cu", "16e", 0.6256, 0.6256, 0.6256], ["Sn", "4c", 0.25, 0.25, 0.25]], "relaxed_in": "r²SCAN", "starting_structure": "a calculated one from the Materials Project", "slab": {"atoms": 36, "thickness_A": 10.4, "surface_cell": {"a": 4.9, "b": 9.79, "gamma": 90.0}}}, "values": {"mean_surface_energy_J_per_m2": 1.48, "work_function_eV": [4.23, 3.87], "mean_tensile_surface_stress_averaged_over_directions_N_per_m": 0.7, "outer_atoms_move_out_from_slab_middle_A": [{"Cu": -0.16}, {"Mn": -0.31}], "moment_within_spheres_of_topmost_atoms_μB": [{"Mn": 4.17}, {"Mn": 4.23}], "their_moment_within_spheres_in_the_crystal_μB": [{"Mn": 4.25}, {"Mn": 4.25}]}, "ground_state": {"method": "r²SCAN", "program": "dft", "energy_above_hull_meV_per_atom": 5, "magnetic_order": "antiferromagnetic"}, "notes_on_the_results": {"notes": ["Another cut of this face gives 1.39 J/m²."]}, "run_times": {"this_property": ["The learned potential PET-OMat, first guess at the structure, which DFT may not use (12 atoms): 6 s on 4 vCPUs (AMD EPYC).", "The learned potential PET-OMat, screening and relaxations of candidate slabs, 3 runs (at most 96 atoms): from 47 s (1 face) to 3.1 min (7 faces) on 16 vCPUs, summing to 4.8 min.", "r²SCAN relaxation in a fixed cell (24 atoms, 64 k-points, spin-polarised, cell with vacuum, 4 steps): 91 s on 4 vCPUs (Intel Xeon 6975P-C).", "r²SCAN relaxation in a fixed cell, 4 runs (spin-polarised, cell with vacuum, 5 steps): from 2.0 min (36 atoms, 32 k-points) to 4.5 min (60 atoms, 25 k-points) on 16 vCPUs, summing to 13 min.", "r²SCAN relaxation in a fixed cell (60 atoms, 25 k-points, spin-polarised, cell with vacuum, 5 steps): 11 s on one H100 GPU.", "r²SCAN single point, 9 runs (spin-polarised): from 48 s (24 atoms, 144 k-points, cell with vacuum) to 19 min (72 atoms, 36 k-points, cell with vacuum) on 16 vCPUs, summing to 66 min.", "r²SCAN single point (12 atoms, 1,296 k-points, spin-polarised): 6 s on one H100 GPU.", "r²SCAN single point (12 atoms, 1,323 k-points, spin-polarised): 2.2 min on 16 vCPUs (AMD EPYC).", "Together these used 23 vCPU-hours and 16 s of an H100.", "These runs were for 6 cuts of its faces together."]}}